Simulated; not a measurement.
{"material": "amorphous SiO₂/largely crystalline HfO₂ with an oxide layer of 50% La and 50% Sm", "family": "dipole layers between amorphous silica and largely crystalline hafnia", "design": {"dopant": "La", "codopant": "Sm", "share": 50}, "added_cations_1e14_per_cm2": {"La": 3.63, "Sm": 3.63}, "method": "Learned potentials made this structure. NEP89 quenched the two films, and PET-MAD relaxed them, and then, with every mass set to 25 u, melted the middle of the stack at 5000 K, held it at 3200 K for 4.5 ps, cooled it to 1400 K in 9 ps and then to 100 K, and relaxed it. r²SCAN in our DFT code at 500 eV (PAW, Γ point, dipole correction) then relaxed it for up to 12 steps, towards 0.12 eV/Å. Atoms tagged 0 stayed where the potentials put them, and those tagged 2 moved as one body. The undoped stacks' and crystalline oxides' values were calculated beforehand in our DFT code, with the same PAW files. A threshold shift is the vacuum step of a blank, which is the same stack with a layer of HfO₂, less this stack's. The learned potential is poor for open 4f shells, so it melted Y in place of Sm, and only the DFT relaxation tells the two apart. There Sm is trivalent, with its 4f electrons held in the core, so their levels are left out of the gap.", "check_against_measurements": "This method missed its check: for six elements, differences between mean shifts were 0.32 V off, where 0.25 was allowed and predicting no change gives 0.44. That supports a large change's direction, and not its size. The other quantities are unchecked. No measured shift was compared for Sm.", "limits": "There is no silicon channel, gate metal or fixed charge, and the layer was put at the interface by hand. The potentials have no explicit long-range electrostatics. PET-MAD's energies favour large dipoles more than r²SCAN's do, so it probably exaggerates differences between layers. The slab's free faces can set its gap. The melt's height is fixed by an assumed volume for each oxide, which the added thickness mostly repeats.", "note": "This is one small glass. Its step scatters from glass to glass by 0.6 to 1.2 V, depending on the layer, so only the mean of many is a prediction. A state's shares are as our DFT code divides it among the atoms, and another division would give other shares.", "caution": "Some of these results are doubtful; see the notes after them.", "zero_of_the_shifts": "The blank only adds HfO₂ to HfO₂, which should shift nothing, yet its vacuum step lies 0.26 ± 0.05 V from that of the stack with no layer, for an unknown cause. So the zero of these shifts is unsure by about that much, and those from the blank were mostly more negative than the measured ones.", "threshold_shift_of_all_cells_V": {"mean": -0.546, "standard_error": 0.072, "cells": 128, "mean_from_the_stack_with_no_layer": -0.282}, "r2SCAN": {"vacuum_step_hafnia_less_silica_eV": -0.974, "slab_gap_eV": 4.08, "highest_filled_state_shares": {"O": 0.93, "Si": 0.0, "Hf": 0.02, "La": 0.04, "Sm": 0.01}, "lowest_empty_state_shares": {"O": 0.38, "Si": 0.0, "Hf": 0.62, "La": 0.0, "Sm": 0.0}, "threshold_shift_V": -0.053, "largest_force_left_eV_per_angstrom": 0.197, "dopants": {"La": {"effective_coordination_number": 5.42, "oxygen_bond_angstrom": 2.387, "share_of_its_oxygens_on_Si": 0.39, "share_of_its_oxygens_on_Hf": 0.52}, "Sm": {"effective_coordination_number": 5.28, "oxygen_bond_angstrom": 2.333, "share_of_its_oxygens_on_Si": 0.35, "share_of_its_oxygens_on_Hf": 0.55}}, "Si_O_Si_bridges": 44, "oxygens_on_one_Si": 8, "O_O_bonds": 0}, "structure_from_the_learned_potentials": {"cell_angstrom": [10.5, 10.5, 29.0], "elements": "O Si O Si O O O O O O Si O Si O O O O Si O Si O O O Si O O Si O O O O Si Si Si O O Si O Si O O O O O O O Si Si Si O Si O Si Si O Si O O O O Si O Si Si O O O O O O Si O O Hf O O O O O O O Hf O O Hf O O Hf Hf Hf Hf O O O O O Hf O O O O O Hf O Hf Hf Hf O Hf O Hf Hf O O O Hf O Hf Hf O O O O Hf O O O O O O Hf O O Hf O O Hf O O Hf Hf O O O La O O O O O O Sm La O O O O O Sm O Sm La La Sm", "tags": "10001100010110110101101110011001111100011100111000100111100001000000010011211212221112221112221121211221212112211211211221221222211222112112221111111111111111111111", "positions_angstrom": [[1.388, 2.402, 10.593], [8.499, 0.38, 6.381], [6.005, 5.307, 7.973], [9.253, 5.872, 6.916], [7.41, 1.855, 11.979], [6.868, 3.615, 9.937], [2.183, 1.842, 8.162], [8.112, 10.235, 7.824], [0.698, 2.908, 6.241], [6.208, 9.156, 9.421], [9.8, 2.844, 7.088], [9.664, 5.703, 10.522], [0.94, 1.539, 9.297], [5.594, 0.103, 7.355], [1.685, 2.195, 13.488], [9.13, 10.425, 12.0], [1.512, 9.627, 7.83], [6.373, 8.189, 10.722], [10.091, 1.973, 8.425], [9.021, 7.028, 9.818], [4.38, 4.144, 9.716], [7.318, 10.379, 5.369], [7.062, 1.141, 9.561], [3.999, 4.753, 11.191], [7.203, 0.446, 14.124], [7.854, 5.862, 6.084], [1.434, 7.113, 6.067], [0.766, 8.955, 12.255], [2.727, 8.348, 9.81], [1.994, 0.681, 5.801], [9.397, 4.352, 7.455], [1.806, 8.359, 13.373], [10.301, 9.639, 11.16], [1.605, 2.988, 12.093], [3.22, 8.224, 12.457], [4.999, 7.334, 10.71], [5.011, 2.874, 6.166], [5.503, 6.865, 5.866], [4.252, 7.87, 5.874], [7.505, 7.087, 10.36], [6.523, 8.999, 12.068], [0.515, 0.156, 10.082], [9.069, 6.907, 8.18], [4.816, 9.271, 5.158], [1.534, 6.937, 14.059], [9.728, 8.415, 10.251], [7.738, 2.342, 10.437], [2.5, 8.381, 8.222], [2.096, 2.129, 6.557], [8.59, 2.023, 6.359], [3.44, 7.525, 11.017], [5.71, 4.23, 5.585], [5.738, 3.947, 8.85], [9.509, 4.455, 11.545], [9.171, 3.077, 10.68], [8.354, 0.916, 13.066], [0.464, 4.151, 12.268], [1.685, 7.072, 7.686], [0.053, 6.23, 5.948], [9.991, 10.393, 6.075], [1.025, 9.971, 6.3], [2.951, 5.976, 11.044], [6.66, 10.376, 8.536], [6.28, 5.552, 6.372], [3.852, 8.416, 7.34], [5.303, 1.534, 5.284], [3.381, 3.003, 6.132], [5.571, 2.79, 7.711], [1.128, 8.597, 5.472], [1.186, 4.563, 16.214], [5.718, 0.02, 5.732], [2.946, 6.941, 5.381], [1.215, 0.156, 20.217], [5.78, 6.959, 16.581], [6.373, 9.263, 22.022], [0.939, 8.059, 17.107], [1.068, 5.314, 20.19], [6.37, 4.017, 22.024], [4.155, 8.149, 16.426], [8.123, 3.69, 23.834], [8.123, 8.942, 23.835], [4.62, 5.131, 22.317], [3.202, 8.486, 18.942], [9.914, 2.853, 17.784], [9.862, 1.479, 19.598], [9.871, 9.265, 22.019], [1.129, 1.248, 23.782], [8.121, 10.38, 22.309], [1.051, 4.102, 18.217], [2.889, 1.593, 19.651], [8.167, 4.046, 17.977], [9.874, 1.29, 21.828], [4.623, 1.248, 23.781], [2.869, 4.018, 22.024], [6.373, 0.442, 17.983], [9.787, 5.398, 18.127], [4.623, 10.378, 22.31], [10.128, 0.078, 18.155], [1.12, 3.688, 23.842], [5.508, 2.928, 14.364], [8.106, 5.318, 20.216], [6.372, 6.541, 21.832], [2.871, 7.794, 23.414], [8.32, 7.82, 19.616], [2.871, 2.542, 23.409], [4.468, 4.279, 18.309], [9.872, 2.544, 23.41], [7.947, 3.808, 15.921], [1.308, 9.395, 18.486], [1.117, 8.942, 23.836], [1.122, 5.129, 22.317], [9.844, 6.523, 19.774], [8.108, 0.223, 20.15], [2.874, 1.295, 21.822], [8.106, 2.675, 19.532], [2.653, 6.807, 19.792], [4.617, 3.688, 23.838], [6.591, 6.717, 19.747], [4.574, 9.722, 17.859], [9.875, 4.013, 22.023], [8.115, 1.252, 23.779], [2.588, 5.642, 18.22], [1.128, 6.501, 23.786], [1.12, 10.381, 22.309], [6.149, 3.09, 17.885], [2.876, 6.544, 21.83], [2.87, 9.269, 22.027], [9.871, 6.54, 21.832], [8.124, 6.5, 23.788], [0.863, 7.881, 19.844], [6.324, 1.599, 19.666], [6.37, 1.291, 21.823], [4.623, 8.938, 23.835], [6.373, 7.792, 23.414], [4.532, 5.32, 16.596], [6.047, 6.671, 14.626], [9.872, 7.797, 23.411], [4.646, 5.685, 19.965], [5.855, 8.157, 18.554], [6.37, 2.543, 23.407], [8.124, 5.13, 22.314], [4.622, 6.498, 23.792], [4.616, 0.188, 19.964], [4.611, 2.774, 19.931], [5.569, 9.096, 14.148], [1.082, 2.638, 19.751], [9.376, 1.82, 13.88], [6.929, 8.635, 16.152], [5.3, 4.748, 12.123], [6.814, 5.736, 17.983], [4.126, 0.401, 13.386], [6.384, 1.794, 15.944], [10.123, 3.74, 14.765], [4.681, 0.353, 16.056], [8.56, 4.686, 12.834], [2.741, 0.32, 17.941], [2.042, 9.435, 14.544], [2.91, 3.046, 18.036], [6.591, 4.789, 13.886], [3.121, 3.577, 11.93], [2.777, 0.805, 14.976], [8.13, 9.371, 17.934], [5.017, 2.005, 12.378], [2.254, 6.664, 16.127]]}, "structure_after_r2SCAN": {"cell_angstrom": [10.5, 10.5, 29.0], "elements": "O Si O Si O O O O O O Si O Si O O O O Si O Si O O O Si O O Si O O O O Si Si Si O O Si O Si O O O O O O O Si Si Si O Si O Si Si O Si O O O O Si O Si Si O O O O O O Si O O Hf O O O O O O O Hf O O Hf O O Hf Hf Hf Hf O O O O O Hf O O O O O Hf O Hf Hf Hf O Hf O Hf Hf O O O Hf O Hf Hf O O O O Hf O O O O O O Hf O O Hf O O Hf O O Hf Hf O O O La O O O O O O Sm La O O O O O Sm O Sm La La Sm", "tags": "10001100010110110101101110011001111100011100111000100111100001000000010011211212221112221112221121211221212112211211211221221222211222112112221111111111111111111111", "positions_angstrom": [[1.425, 2.343, 10.554], [8.499, 0.38, 6.381], [6.005, 5.307, 7.973], [9.253, 5.872, 6.916], [7.488, 1.973, 11.936], [6.921, 3.631, 9.868], [2.183, 1.842, 8.162], [8.112, 10.235, 7.824], [0.698, 2.908, 6.241], [6.186, 9.04, 9.217], [9.8, 2.844, 7.088], [9.686, 5.699, 10.462], [0.942, 1.529, 9.26], [5.594, 0.103, 7.355], [1.433, 2.116, 13.413], [9.082, 10.448, 11.851], [1.512, 9.627, 7.83], [6.297, 8.141, 10.561], [10.091, 1.973, 8.425], [9.024, 7.025, 9.81], [4.349, 4.037, 9.674], [7.318, 10.379, 5.369], [7.024, 1.111, 9.602], [3.97, 4.626, 11.16], [6.867, 0.274, 13.632], [7.854, 5.862, 6.084], [1.434, 7.113, 6.067], [0.827, 9.23, 12.227], [2.697, 8.304, 9.809], [1.994, 0.681, 5.801], [9.397, 4.352, 7.455], [1.727, 8.379, 13.262], [10.3, 9.675, 11.08], [1.599, 2.929, 12.043], [3.158, 8.09, 12.405], [4.956, 7.234, 10.592], [5.011, 2.874, 6.166], [5.503, 6.865, 5.866], [4.252, 7.87, 5.874], [7.51, 7.095, 10.348], [6.321, 9.118, 11.785], [0.489, 0.139, 9.974], [9.069, 6.907, 8.18], [4.816, 9.271, 5.158], [1.181, 6.962, 13.753], [9.786, 8.37, 10.274], [7.777, 2.367, 10.38], [2.5, 8.381, 8.222], [2.096, 2.129, 6.557], [8.59, 2.023, 6.359], [3.407, 7.397, 10.958], [5.71, 4.23, 5.585], [5.738, 3.947, 8.85], [9.552, 4.435, 11.454], [9.234, 3.069, 10.557], [8.209, 0.807, 12.923], [0.521, 4.151, 12.138], [1.685, 7.072, 7.686], [0.053, 6.23, 5.948], [9.991, 10.393, 6.075], [1.025, 9.971, 6.3], [2.917, 5.853, 10.993], [6.66, 10.376, 8.536], [6.28, 5.552, 6.372], [3.852, 8.416, 7.34], [5.303, 1.534, 5.284], [3.381, 3.003, 6.132], [5.571, 2.79, 7.711], [1.128, 8.597, 5.472], [1.301, 4.55, 15.791], [5.718, 0.02, 5.732], [2.946, 6.941, 5.381], [1.386, 0.099, 19.75], [5.902, 6.883, 16.189], [6.585, 9.187, 21.52], [0.43, 7.766, 17.262], [1.318, 5.268, 19.644], [6.582, 3.94, 21.522], [4.212, 7.936, 16.024], [8.335, 3.614, 23.332], [8.335, 8.865, 23.333], [4.833, 5.054, 21.815], [3.279, 8.34, 18.346], [10.09, 2.781, 17.32], [10.03, 1.426, 19.125], [10.084, 9.188, 21.517], [1.341, 1.172, 23.28], [8.333, 10.303, 21.807], [1.238, 4.024, 17.778], [3.074, 1.506, 19.15], [8.354, 4.036, 17.685], [10.087, 1.213, 21.326], [4.835, 1.172, 23.279], [3.081, 3.941, 21.522], [6.575, 0.349, 17.582], [10.023, 5.28, 17.701], [4.835, 10.302, 21.808], [10.33, 0.039, 17.68], [1.332, 3.612, 23.34], [5.44, 2.672, 14.161], [8.361, 5.257, 19.699], [6.584, 6.464, 21.33], [3.083, 7.718, 22.912], [8.527, 7.793, 19.22], [3.083, 2.465, 22.907], [4.635, 4.125, 17.815], [10.084, 2.467, 22.908], [8.034, 3.771, 15.643], [1.423, 9.303, 18.227], [1.33, 8.865, 23.334], [1.334, 5.052, 21.814], [10.151, 6.612, 19.195], [8.329, 0.152, 19.651], [3.086, 1.218, 21.32], [8.333, 2.617, 19.183], [2.929, 6.661, 19.309], [4.83, 3.612, 23.336], [6.846, 6.656, 19.287], [4.764, 9.6, 17.44], [10.087, 3.937, 21.521], [8.327, 1.175, 23.277], [2.881, 5.509, 17.687], [1.34, 6.424, 23.284], [1.333, 10.304, 21.807], [6.401, 3.019, 17.609], [3.088, 6.468, 21.328], [3.082, 9.192, 21.525], [10.084, 6.464, 21.33], [8.336, 6.424, 23.285], [1.219, 7.844, 19.682], [6.537, 1.538, 19.205], [6.582, 1.214, 21.321], [4.835, 8.861, 23.333], [6.585, 7.716, 22.912], [5.069, 4.994, 16.077], [6.151, 6.743, 14.243], [10.084, 7.72, 22.909], [4.868, 5.569, 19.466], [5.963, 8.057, 18.189], [6.582, 2.466, 22.905], [8.336, 5.054, 21.812], [4.834, 6.421, 23.289], [4.763, 0.084, 19.466], [4.735, 2.675, 19.447], [5.323, 8.982, 13.868], [1.29, 2.563, 19.284], [8.973, 1.489, 14.151], [6.905, 8.672, 15.834], [5.299, 4.696, 12.003], [7.148, 5.786, 17.501], [3.812, 0.322, 13.131], [6.746, 1.612, 15.563], [10.136, 3.56, 14.582], [4.802, 0.188, 15.706], [8.608, 4.574, 12.741], [2.838, 0.181, 17.479], [2.075, 9.203, 14.622], [3.081, 2.881, 17.46], [6.547, 4.649, 13.84], [3.136, 3.452, 11.959], [2.762, 0.827, 14.987], [8.362, 9.247, 17.464], [5.038, 1.718, 12.174], [2.009, 6.8, 15.821]]}, "notes_on_the_results": {"known_limit": "Where our DFT code holds a lanthanide's 4f shell in the core, it uses pslibrary's PAW files with an added f projector. That projector was set by agreement with VASP, so a repeat in VASP isn't wholly independent. "}, "run_times": ["melt and quench of 2 cells with the learned potential PET-MAD, 64 runs (164 atoms): 2,513 to 6,662 s each on 4 vCPUs (AMD EPYC, Intel Xeon).", "r²SCAN relaxation in our DFT code, 128 runs (164 atoms): 166 to 1,082 s each on 16 vCPUs (AMD EPYC, Intel Xeon).", "HSE06 single point in our DFT code, 4 runs (164 atoms): 564 to 1,004 s each on 16 vCPUs (AMD EPYC, Intel Xeon)."]}